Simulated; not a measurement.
{"formula": "Cs2KPuBr5", "space_group": "Cmc2_1", "property": "Bader charges", "method": {"name": "r²SCAN+U (U = 1 eV on Pu), with Bader's analysis of the density", "program": "our DFT code", "known_error": "In our tests on over 100 crystals, our DFT code's and VASP's mean charges of an element differed by 0.01 e in the median, and by about 0.3 e at most, in perchlorates, where our DFT code's match a calculation with all the electrons."}, "notes": ["A Bader charge is not an oxidation state: in a salt it's usually smaller, and in an alloy it also counts how the atoms share the space.", "Our own script averages the atoms' charges, and gives any maximum of the density on a bond between two like atoms of a non-metal or metalloid to those atoms.", "The values leave out spin–orbit coupling.", "The remaining notes are on the crystal's structure and ground state.", "In our tests, r²SCAN+U put plutonium's dihalides, Pu₂Cl₅ and Pu₂Br₅ 40 to 110 meV per atom below mixtures of the metal and the trihalide. That is doubtful, since a study of the phase diagram of Pu and PuCl₃ found no lower chloride (Los Alamos report LADC-5728).", "The ground state's two gaps alone don't show whether spin–orbit coupling has inverted the bands.", "With spin–orbit coupling a gap in r²SCAN+U is usually too narrow, unless the bands are inverted, so it needn't be nearer the real one than the gap without.", "r²SCAN+U can choose the wrong magnetic order, or give one to a crystal that really has none."], "caution": "The crystal's structure or ground state is in some doubt; see the notes after the results.", "structure": {"cell": {"a": 4.694, "b": 20.189, "c": 16.172}, "sites": [["Cs", "4a", 0, 0.0879, 0], ["Cs", "4a", 0, 0.1402, 0.3691], ["K", "4a", 0, 0.4642, 0.2075], ["Pu", "4a", 0, 0.2233, 0.6393], ["Br", "4a", 0, 0.0793, 0.5904], ["Br", "4a", 0, 0.2651, 0.0141], ["Br", "4a", 0, 0.302, 0.2588], ["Br", "4a", 0, 0.371, 0.6738], ["Br", "4a", 0, 0.4928, 0.8909]], "relaxed_in": "r²SCAN+U (U = 1 eV on Pu)", "starting_structure": "a calculated one from the Alexandria database"}, "values": {"mean_charges_e": {"Cs": 0.85, "K": 0.84, "Pu": 1.51, "Br": -0.81}, "mean_basin_volumes_Å3": {"Cs": 40.5, "K": 22.5, "Pu": 26.3, "Br": 45.6}}, "ground_state": {"method": "r²SCAN+U", "program": "our DFT code", "energy_above_hull_meV_per_atom": 32, "magnetic_order": "ferromagnetic", "kind_of_order_is_decided_in_this_method": false}, "notes_on_the_results": {"notes": ["The basins leave out 7% of the cell, where the density is under 0.001 electrons per bohr³.", "The remaining notes are on the crystal's structure and ground state.", "The lowest calculated mixture of competing phases rests on the fitted energy of Pu, with which that metal's compounds can be off by 1 eV for each of its atoms. Alloys and other metal-rich compounds of Pu are left out in r²SCAN+U, and one of them might lower the mixture.", "The ground state's moments on plutonium are the spins alone, without the orbital moments that spin–orbit coupling brings. The real moments on plutonium, and their order, may be quite different, or they may vanish.", "The magnetic order is undecided, since the lowest states are too close to rank with confidence.", "The gap depends on the order: in r²SCAN+U and on the same k-points, another state, with opposed spins and no net moment, has a gap that is 0.08 eV wider."]}, "run_times": {"this_property": ["Our DFT code, r²SCAN+U single point with Bader charges (18 atoms, 81 k-points, spin-polarised): 2.8 min on 16 vCPUs (Intel Xeon)."]}}